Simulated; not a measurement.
{"formula": "NaMn3V4O12", "space_group": "C2/m", "property": "Bader charges", "method": {"name": "r²SCAN+U (U = 1.7 eV on Mn and 1 eV on V), with Bader's analysis of the density", "program": "our DFT code", "known_error": "In our tests on over 100 crystals, our DFT code's and VASP's mean charges of an element differed by 0.01 e in the median, and by about 0.3 e at most, in perchlorates, where our DFT code's match a calculation with all the electrons."}, "notes": ["A Bader charge is not an oxidation state: in a salt it's usually smaller, and in an alloy it also counts how the atoms share the space.", "Our own script averages the atoms' charges, and gives any maximum of the density on a bond between two like atoms of a non-metal or metalloid to those atoms.", "Electrons between the atoms, as in an electride, count as an atom's unless the density has a maximum there.", "The remaining notes are on the crystal's structure and ground state.", "The crystal's structure is within 0.1 Å of space group Im-3.", "r²SCAN+U can choose the wrong magnetic order, or give one to a crystal that really has none.", "With a U, an order of the d orbitals can distort a crystal far more than it really does."], "caution": "The crystal's structure or ground state is in some doubt; see the notes after the results.", "values": {"mean_charges_e": {"Na": 0.89, "Mn": 1.76, "V": 2.14, "O": -1.23}, "mean_basin_volumes_Å3": {"Na": 7.8, "Mn": 8.8, "V": 7.0, "O": 11.4}}, "structure": {"cell": {"a": 10.368, "b": 7.376, "c": 7.32, "beta": 134.67}, "sites": [["Na", "2a", 0, 0, 0], ["Mn", "2b", 0, 0.5, 0], ["Mn", "2c", 0, 0, 0.5], ["Mn", "2d", 0, 0.5, 0.5], ["V", "4e", 0.25, 0.25, 0], ["V", "4f", 0.25, 0.25, 0.5], ["O", "4i", 0.3107, 0, 0.1288], ["O", "4i", 0.3131, 0, 0.5005], ["O", "8j", 0.0042, 0.1841, 0.313], ["O", "8j", 0.1847, 0.3065, 0.1789]], "relaxed_in": "r²SCAN+U (U = 1.7 eV on Mn and 1 eV on V)", "starting_structure": "a calculated one from the Materials Project"}, "ground_state": {"method": "r²SCAN+U", "program": "our DFT code", "energy_above_hull_meV_per_atom": 40, "magnetic_order": "ferromagnetic", "kind_of_order_is_decided_in_this_method": false}, "notes_on_the_results": {"notes": ["The remaining notes are on the crystal's structure and ground state.", "The crystal's relaxation began in space group Im-3 with 20 atoms in the primitive cell, and didn't keep that symmetry.", "The crystal comes out as a metal with its U, which suits insulators: a U favours moments, and an order of charges or orbitals that would open a gap can be missed."]}, "run_times": {"this_property": ["Our DFT code, r²SCAN+U single point with Bader charges (20 atoms, 500 k-points, spin-polarised): 92 s on 16 vCPUs (AMD EPYC)."]}}